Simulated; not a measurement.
{"formula": "MnZn2", "space_group": "I4/mmm", "property": "magnetocrystalline anisotropy and orbital moments", "method": {"name": "r²SCAN with spin–orbit coupling, in the projected form, by second variation, summed by tetrahedra", "program": "dft", "known_error": "On 20 ferromagnetic metals in our tests, given their measured structures and orders, it had the measured easy direction for 16 and the anisotropy constant within a factor of two for 10, but another order can reverse its sign. r²SCAN has no unique form for spins that can tilt. On 60 random magnets with small cells, in the DFT code but with smearing, older PAW data and coarser k-meshes, the spin–orbit part in its multicollinear form, which we trust less, differed from the projected form's by a median of 21%, and had the other sign for 6. In the projected form, second variation came within 10% of self-consistent runs for 56 of the 58 of those that had both."}, "notes": ["The anisotropy is for 0 K, and includes the dipolar energy. We haven't tested the orbital moments against measurements.", "The remaining notes are on the crystal's structure and ground state.", "r²SCAN can give a metal moments that are too large, or that the real one lacks, and can choose the wrong order.", "r²SCAN's large moments on Mn made several metals' volumes over 5% too large in our tests."], "caution": "The crystal's structure or ground state is in some doubt; see the notes after the results.", "structure": {"cell": {"a": 2.78, "c": 11.033}, "sites": [["Mn", "2a", 0, 0, 0], ["Zn", "4e", 0, 0, 0.3318]], "relaxed_in": "r²SCAN", "starting_structure": "a calculated one from the Alexandria database"}, "values": {"anisotropy_constant_MJ_per_m3": -0.81, "anisotropy_energy_meV_per_magnetic_atom": -0.21, "easy_plane_at_right_angles_to": "c", "direction_is_clear_of_the_k_point_error": true, "field_that_turns_it_out_of_the_plane_T": 2.0, "spin_magnetisation_T": 1.03, "orbital_moments_μB": {"spins along c": {"Mn": 0.006}, "spins along a": {"Mn": 0.009}}}, "ground_state": {"method": "r²SCAN", "program": "dft", "energy_above_hull_meV_per_atom": 27, "magnetic_order": "ferromagnetic", "kind_of_order_is_decided_in_this_method": false}, "notes_on_the_results": {"notes": ["Spin–orbit coupling is added to the collinear state by second variation. In r²SCAN the spin moments within atomic spheres are Mn 3.83, Zn −0.06 μB.", "The spins lie in the plane at right angles to c. Along c they cost 0.215 meV per magnetic atom more, so K = −0.81 MJ/m³, to within about 0.01 from the k-points and how they are summed.", "In meV per magnetic atom, the energy along a less that along c is made of −0.073 from spin–orbit coupling in second variation with smearing, +0.000 from removing the smearing and −0.142 from the dipolar fields between the atoms (without a sample's shape). Half the change in each element's spin–orbit energy is Mn −0.071, Zn −0.001. That splits what two elements cause together equally between them, and would add up to the first part if second order were exact.", "Orbital moments are means over a site's atoms, projected on orthogonalised (Löwdin) atomic orbitals, in second variation, and positive where parallel to the atom's spin.", "As a magnet it has no easy axis, and so no magnetic hardness.", "The dipolar part is summed over the spin density of the run without spin–orbit coupling. It leaves out each atom's field on itself, taking an atom to be all the points that lie nearest to it.", "In its projected form, r²SCAN sees the spin density only along the direction that is being tested, so a tilt of the spins away from that direction has no exchange field.", "The finest k-mesh has 9,000 points. The directions' energies are summed on it by tetrahedra, which have no smearing but converge more slowly with the k-mesh. The density, the spin and orbital moments and the elements' shares have a Gaussian smearing of 0.1 eV. The PAW data and the cutoff, of 528 eV, are the defaults of the DFT code.", "The remaining notes are on the crystal's structure and ground state.", "Another structure of this formula, one built by analogy with a form of MnBe₂, in space group P6_3/mmc, lies 27 meV per atom below the crystal.", "The magnetic order is undecided, since the lowest states are too close to rank with confidence."]}, "run_times": {"this_property": ["r²SCAN single point (3 atoms, 1,125 k-points, spin-polarised): 7 s on 4 vCPUs (Intel Xeon).", "NumPy and SciPy, dipolar sum over the spin density: 1 s on 4 vCPUs (Intel Xeon).", "r²SCAN single point with force-theorem magnetic anisotropy, continued from the converged state (3 atoms, 1,125 k-points, 9,000-point k-mesh for the non-self-consistent bands, spin-polarised): 43 s on 4 vCPUs (Intel Xeon).", "Together these used 3.4 vCPU-minutes."]}}